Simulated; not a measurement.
{"formula": "CdCr2Se4", "space_group": "Fd-3m", "property": "band gap", "method": {"name": "HSE06, without phonons or spin–orbit coupling", "program": "dft", "known_error": "In our tests on 44 magnetic insulators of 3d metals, HSE06 missed the measured gap, mostly an edge of absorption, by 0.7 eV on average, and was usually too wide."}, "notes": ["The least direct gap is taken within one spin.", "HSE06's band edges were sought on its k-mesh, at points where the ground state's bands lie at or near their edges, and where its own levels pointed to a narrower gap. So a place that symmetry doesn't fix is usually taken from those bands, and is only rough.", "HSE06 can open a false gap in a magnetic chalcogenide, pnictide or intermetallic compound of V, Cr, Fe, Co or Ni that is really a metal, or make a real gap far too wide: in one of our tests three times the measured one.", "Coordinates of k are in the reciprocal axes of the conventional cell.", "The remaining notes are on the crystal's structure and ground state.", "r²SCAN can choose the wrong magnetic order, or give one to a crystal that really has none."], "values": {"band_gap_eV": 1.26, "gap_type": "indirect", "valence_top_at": "Γ", "conduction_bottom_at": "near k = (0.86, 0, 0)", "least_direct_gap_eV": 1.65, "least_direct_gap_at": "Γ"}, "measured": ["The measured band gap is 1.16 eV, at 20 K, taken here to be of the form with space group Fd-3m (quoted by Efthimiopoulos et al., Physical Review B, 2016).", "A measured gap includes the effects of vibrations and of spin–orbit coupling, which usually narrow it, and an optical one is lower again by the exciton's binding. Where the gap is indirect, a value that isn't said to be direct or indirect may be the lowest direct gap.", "Measured: band gap 1.32 eV (spinel).", "Measured: band gap 1.3 eV (spinel, 298 K, approximate).", "Measured: band gap 1.16 eV (20 K).", "Measured: optical gap 1.32 eV (spinel, 298 K, optical absorption edge).", "Measured: optical gap 1.32 eV (spinel, absorption edge)."], "structure": {"origin_choice": 2, "cell": {"a": 10.81}, "sites": [["Cd", "8a", 0.125, 0.125, 0.125], ["Cr", "16d", 0.5, 0.5, 0.5], ["Se", "32e", 0.2646, 0.2646, 0.2646]], "relaxed_in": "r²SCAN", "starting_structure": "a measured one from the Crystallography Open Database"}, "ground_state": {"method": "r²SCAN", "program": "dft", "energy_above_hull_meV_per_atom": 0, "band_gap_eV": 0.88, "magnetic_order": "ferromagnetic"}, "notes_on_the_results": {"notes": ["Both edges belong to the majority spin."]}, "run_times": {"this_property": ["HSE06 single point with band energies (14 atoms, 3×3×3 k-mesh, bands at 4 k-points, spin-polarised): 41 s on 16 vCPUs (AMD EPYC).", "PBEsol+U single point, 6 runs (14 atoms, 2×2×2 k-mesh, spin-polarised): 5 to 10 s each on 4 vCPUs, summing to 46 s.", "PBEsol+U search for the lowest filling of the orbitals (14 atoms, 2×2×2 k-mesh, spin-polarised, light settings): 14 s on 4 vCPUs (Intel Xeon Platinum 8375C).", "HSE06 single point with band energies (14 atoms, 3×3×3 k-mesh, bands at 4 k-points, spin-polarised): 3.1 min on 16 vCPUs (Intel Xeon).", "Together these used 65 vCPU-minutes."]}}